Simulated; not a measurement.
{"formula": "Ca3Pd4Si4", "space_group": "I-43m", "property": "Bader charges", "method": {"name": "r²SCAN, with Bader's analysis of the density", "program": "our DFT code", "known_error": "In our tests on over 100 crystals, our DFT code's and VASP's mean charges of an element differed by 0.01 e in the median, and by about 0.3 e at most, in perchlorates, where our DFT code's match a calculation with all the electrons."}, "notes": ["A Bader charge is not an oxidation state: in a salt it's usually smaller, and in an alloy it also counts how the atoms share the space.", "Our own script averages the atoms' charges, and gives any maximum of the density on a bond between two like atoms of a non-metal or metalloid to those atoms.", "Electrons between the atoms, as in an electride, count as an atom's unless the density has a maximum there."], "structure": {"cell": {"a": 7.536}, "sites": [["Ca", "6b", 0, 0.5, 0.5], ["Pd", "8c", 0.1422, 0.1422, 0.1422], ["Si", "8c", 0.3181, 0.3181, 0.3181]], "relaxed_in": "r²SCAN", "starting_structure": "a calculated one from the Alexandria database"}, "values": {"mean_charges_e": {"Ca": 1.4, "Pd": -1.15, "Si": 0.1}, "mean_basin_volumes_Å3": {"Ca": 14.4, "Pd": 23.1, "Si": 19.6}}, "ground_state": {"method": "r²SCAN", "program": "our DFT code", "energy_above_hull_meV_per_atom": 89, "magnetic_order": "none"}, "notes_on_the_results": {"notes": ["The remaining notes are on the crystal's structure and ground state.", "Another structure of this formula, one from Alexandria in space group Immm, lies 71 meV per atom below the crystal."]}, "run_times": {"this_property": ["Our DFT code, r²SCAN single point with Bader charges (11 atoms, 8×8×8 k-mesh): 48 s on 4 vCPUs (Intel Xeon)."]}}